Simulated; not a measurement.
{"title": "Sc dissolved in TiSi", "series": ["Guests in TiSi, on the Si site", "Guests in TiSi, on the Ti site", "Sc in silicides, on a metal's site", "Sc in silicides, on a non-metal's site"], "method": "Plane-wave PAW DFT in our DFT code, in a neutral periodic cell of the ideal crystal, of fixed size, at 0 K, with no zero-point energy or spin–orbit coupling. The learned potential PET-MAD-S 1.6 proposed starting structures, and gives none of the values. r²SCAN relaxed them with quicker settings: a 2×2×2 k-mesh, a smearing of 0.2 eV, coarser grids, larger cores for a host's late metals, and plane waves that fade out around 390 eV. r²SCAN's energies are single points at those structures, on a 6×6×5 mesh (interpolated from a coarser one) with that cutoff at 390 eV and a search for lower electronic and magnetic states, and are extrapolated from a smearing of 0.1 eV to none. PBEsol, RPBE and optB86b-vdW gave single points on the coarse mesh, with spin only where r²SCAN has moments and with those structures stretched to each one's own lattice, and take r²SCAN's correction for the mesh.", "definitions": "A solution energy is that of putting one guest atom in the crystal, and is positive where that costs energy. The guest comes from hexagonal close-packed Sc. A removed host atom goes to a reservoir at either of two limits. Each is where the host meets that pure element (hexagonal close-packed Ti; diamond-cubic Si) or, if that comes first, where the other element's vacancies cost nothing. Each method has its own limits, which are named as in r²SCAN. These are outer bounds, which ignore antisites, the host's other compounds and any that the guest would form. A relaxation volume is by how much the defect would swell the crystal at a fixed shape (which the bulk modulus also assumes), from the cell's pressure. The strain energy is roughly what that swelling would take off the solution energy, and hasn't been taken off. A route's highest saddle includes the making of any vacancy, and so is its activation energy in equilibrium, along its easiest direction. Routes and sites that aren't listed aren't compared, and may be lower.", "known_errors": "These solution energies haven't been checked against measurements. In compounds, activation energies were on average 51% off the measured ones, and 9 of 10 were too high. That misses our mark for the values. In tests, a final mesh 1.6 times as dense moved 9 solution energies by 0.03 eV on average (0.9% of their size, and 0.06 eV at most). Cells of twice the size moved 15 solution energies by 0.05 eV on average (1.4% of their size, and 0.19 eV at most). VASP in our DFT code's place moved 9 solution energies by 0.01 eV on average (0.3% of their size, and 0.03 eV at most).", "host": {"name": "TiSi", "structure": "FeB type", "space_group": "Pnma (62)", "r²SCAN lattice constants, Å": [6.507, 3.631, 4.99], "r²SCAN bulk modulus, GPa": 155, "supercell": "96 sites, at least 11.91 Å from their images", "formation energy, eV per atom": {"r²SCAN": -0.81, "PBEsol": -0.85, "RPBE": -0.74, "optB86b-vdW": -0.77}, "r²SCAN mean Bader charges, e": {"Ti": 1.26, "Si": -1.26}, "r²SCAN chemical potentials, in eV from the pure elements'": {"Ti-rich": {"Ti": 0.0, "Si": -1.61}, "Si-rich": {"Ti": -1.61, "Si": 0.0}}}, "sites": {"on the Ti site": {"solution energy, eV": {"against pure Ti": {"r²SCAN": 0.21, "PBEsol": 0.2, "RPBE": 0.19, "optB86b-vdW": 0.13}, "Ti-rich": {"r²SCAN": 0.21, "PBEsol": 0.2, "RPBE": 0.19, "optB86b-vdW": 0.13}, "Si-rich": {"r²SCAN": -1.4, "PBEsol": -1.51, "RPBE": -1.29, "optB86b-vdW": -1.42}}, "agreement": "r²SCAN, PBEsol, RPBE and optB86b-vdW put its value against pure Ti from 0.13 to 0.21 eV, a spread of 38% of r²SCAN's value.", "in r²SCAN": {"guest's nearest atoms' distances, Å": {"Si": [2.61, 2.62, 2.62, 2.63, 2.63, 2.76, 2.79], "Ti": [3.2, 3.2, 3.23, 3.24, 3.25, 3.25]}, "guest's Bader charge, e": 1.41, "guest's Bader volume, Å³": 10.3, "guest's moment, μB": 0.0, "relaxation volume, Å³": 5.8, "those distances in the perfect crystal, Å": {"Si": [2.56, 2.57, 2.57, 2.57, 2.57, 2.72, 2.76], "Ti": [3.19, 3.19, 3.23, 3.23, 3.23, 3.23]}, "guest's distance from the site, Å": 0.02, "largest move of a host atom, Å": 0.06, "strain energy of the fixed cell, eV": 0.01, "atoms around the guest (x y z from it, Å)": "Si -0.87 0.00 -2.46; Si -1.46 -1.84 1.17; Si -1.46 1.84 1.17; Si 1.88 -1.84 0.10; Si 1.88 1.84 0.09; Si -0.87 0.00 2.62; Si 2.43 0.00 -1.36; Ti -2.30 -1.82 -1.28; Ti -2.30 1.83 -1.28; Ti 0.98 -1.81 -2.49; Ti 0.98 1.82 -2.49; Ti 0.97 -1.82 2.51; Ti 0.97 1.82 2.51; Ti -3.26 0.00 1.24"}}, "on the Si site": {"solution energy, eV": {"against pure Si": {"r²SCAN": 3.55, "PBEsol": 3.52, "RPBE": 3.33, "optB86b-vdW": 3.31}, "Ti-rich": {"r²SCAN": 1.94, "PBEsol": 1.81, "RPBE": 1.85, "optB86b-vdW": 1.76}, "Si-rich": {"r²SCAN": 3.55, "PBEsol": 3.52, "RPBE": 3.33, "optB86b-vdW": 3.31}}, "agreement": "r²SCAN, PBEsol, RPBE and optB86b-vdW put its value against pure Si from 3.31 to 3.55 eV, a spread of 7% of r²SCAN's value.", "in r²SCAN": {"guest's nearest atoms' distances, Å": {"Si": [2.58, 2.58, 3.22, 3.24], "Ti": [2.59, 2.66, 2.66, 2.75, 2.75, 2.96, 3.03]}, "guest's Bader charge, e": 0.97, "guest's Bader volume, Å³": 12.3, "guest's moment, μB": 0.0, "relaxation volume, Å³": 11.0, "those distances in the perfect crystal, Å": {"Si": [2.39, 2.39], "Ti": [2.56, 2.57, 2.57, 2.57, 2.57, 2.72, 2.76]}, "guest's distance from the site, Å": 0.33, "largest move of a host atom, Å": 0.35, "strain energy of the fixed cell, eV": 0.04, "atoms around the guest (x y z from it, Å)": "Si -0.57 1.81 1.75; Si -0.57 -1.81 1.75; Ti 1.01 0.00 -2.39; Ti -1.53 2.00 -0.83; Ti -1.53 -2.00 -0.83; Ti 1.88 1.95 0.45; Ti 1.89 -1.95 0.45; Ti -2.41 0.00 1.72; Ti 0.83 0.00 2.91; Si 3.14 0.00 -0.71; Si -3.16 0.00 -0.69"}}}, "compared": {"Ti-rich": {"lowest of these sites": {"r²SCAN": "Ti site", "PBEsol": "Ti site", "RPBE": "Ti site", "optB86b-vdW": "Ti site"}, "each route's highest saddle over the guest on its lowest site, eV": {"by Ti vacancies": {"r²SCAN": 6.6, "PBEsol": 6.65, "RPBE": 6.07, "optB86b-vdW": 6.36}}}, "Si-rich": {"lowest of these sites": {"r²SCAN": "Ti site", "PBEsol": "Ti site", "RPBE": "Ti site", "optB86b-vdW": "Ti site"}, "each route's highest saddle over the guest on its lowest site, eV": {"by Ti vacancies": {"r²SCAN": 4.99, "PBEsol": 4.94, "RPBE": 4.59, "optB86b-vdW": 4.81}}}}, "run_times": ["r²SCAN relaxation of the perfect supercell, in our DFT code (96 atoms): 67 s on 16 vCPUs (AMD EPYC).", "r²SCAN single points at the full cutoff, on the fine mesh with a search for lower electronic states, and on the coarse mesh, in our DFT code, 3 runs (96 atoms): 22 to 29 s each on one H100.", "single points in PBEsol, RPBE, optB86b-vdW, in our DFT code, 3 runs (96 atoms): 9 to 13 s each on one H100.", "relaxations of a reference crystal or molecule in each functional, in our DFT code, 8 runs (2 to 8 atoms): 5 to 53 s each on 8 vCPUs (AMD EPYC).", "a search for single sites' forms with the learned potential PET-MAD-S 1.6, which only proposes structures, 2 runs (96 atoms): 59 to 60 s each on 4 vCPUs (AMD EPYC).", "r²SCAN relaxations of one site, in our DFT code, 2 runs (96 atoms): 67 to 78 s each on 8 vCPUs (AMD EPYC 9755, Intel Xeon 6975P-C)."]}